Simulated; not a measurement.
{"formula": "CaGa2S4", "space_group": "Cccm", "property": "Seebeck coefficient against doping and temperature", "of": {"carriers": "electrons"}, "method": {"name": "Boltzmann equation at a constant relaxation time, on r²SCAN's bands with spin–orbit coupling", "program": "The DFT code and BoltzTraP2 26.3.1", "known_error": "In our only tests with gaps over 1 eV in r²SCAN, on three oxides and TiCoSb, whose gaps reach 2.2 eV, it fell short of all 14 measured coefficients, typically by a third. Our checks add no k-points between the lines that a note describes, so a value can occasionally be off by several times what they show, above all where many bands cross near an edge, as in a supercell."}, "notes": ["Each mass is that of one parabolic band with as many electrons and the same conductivity or Seebeck coefficient.", "The values without an axis are for grains of all orientations side by side.", "While one sign of carrier conducts, the coefficient depends on how the relaxation time changes with energy, and not on its length. The second set of values has scattering in proportion to the density of states, which in doped crystals missed measurements by more, nearly always falling short, and sometimes had the wrong sign.", "The highest power factor is sought among the dopings of 10¹⁷ to 10²¹ per cm³ that give the coefficient the carriers' own sign, and leave the Fermi level within 0.5 eV of the gap.", "Doping only moves the Fermi level in the static crystal's bands, which is crude at 10²¹ per cm³. Phonon drag and polarons are left out, and whether the crystal can be so doped or so heated isn't calculated.", "The remaining notes are on the crystal's structure and ground state.", "A real form can lie above another if it is made at high pressure or temperature. DFT can also misrank two forms, as r²SCAN puts rutile above anatase, and hcp Co above bcc.", "The gap in r²SCAN is typically 20 to 30% too narrow, by our tests."], "caution": "The crystal's structure or ground state is in some doubt; see the notes after the results.", "structure": {"cell": {"a": 6.01, "b": 10.151, "c": 10.178}, "sites": [["Ca", "4a", 0, 0, 0.25], ["Ga", "8l", 0.0015, 0.2661, 0], ["S", "8k", 0.25, 0.25, 0.1697], ["S", "8l", 0.227, 0.9187, 0]], "relaxed_in": "r²SCAN", "starting_structure": "a calculated one from the Materials Project"}, "values": {"net_doping_per_cm3": [1e+18, 1e+19, 1e+20, 1e+21], "seebeck_coefficient_microvolt_per_K": {"300 K": [-467, -281, -138, -37], "600 K": [-601, -405, -222, -72], "900 K": [-665, -467, -275, -107]}, "seebeck_coefficient_with_scattering_by_density_of_states_microvolt_per_K": {"300 K": [-362, -174, -57, 1], "600 K": [-487, -293, -125, -13], "900 K": [-565, -368, -182, -41]}, "seebeck_coefficient_by_axis_microvolt_per_K": {"a": {"300 K": [-485, -299, -151, -36], "600 K": [-616, -420, -232, -68], "900 K": [-672, -474, -280, -104]}, "b": {"300 K": [-441, -253, -108, -45], "600 K": [-566, -370, -191, -95], "900 K": [-650, -453, -266, -136]}, "c": {"300 K": [-456, -270, -131, -35], "600 K": [-592, -396, -215, -69], "900 K": [-657, -460, -268, -100]}}, "conductivity_over_relaxation_time_1e18_per_ohm_m_s": {"300 K": [0.055, 0.54, 5.2, 37], "600 K": [0.048, 0.48, 4.6, 32], "900 K": [0.039, 0.39, 3.7, 27]}, "conductivity_over_relaxation_time_by_axis_1e18_per_ohm_m_s": {"a": {"300 K": [0.079, 0.8, 8.6, 71], "600 K": [0.08, 0.8, 7.9, 60], "900 K": [0.068, 0.68, 6.7, 50]}, "b": {"300 K": [0.035, 0.34, 2.6, 10], "600 K": [0.023, 0.23, 2.0, 11], "900 K": [0.017, 0.16, 1.5, 10]}, "c": {"300 K": [0.051, 0.5, 4.4, 29], "600 K": [0.041, 0.4, 3.8, 25], "900 K": [0.032, 0.32, 3.0, 21]}}, "fermi_level_above_the_conduction_band_bottom_eV": {"300 K": [-0.06, 0.0, 0.09, 0.27], "600 K": [-0.21, -0.08, 0.05, 0.25], "900 K": [-0.38, -0.2, -0.02, 0.22]}, "conductivity_mass_in_electron_masses": {"300 K": [0.52, 0.52, 0.54, 0.76], "600 K": [0.59, 0.59, 0.62, 0.89], "900 K": [0.72, 0.73, 0.76, 1.0]}, "seebeck_mass_in_electron_masses": {"300 K": [0.81, 0.87, 1.2, 1.2], "600 K": [1.2, 1.2, 1.2, 1.2], "900 K": [1.3, 1.3, 1.3, 1.3]}, "highest_power_factor_over_relaxation_time_1e10_W_per_m_K2_s": {"300 K": 11, "600 K": 26, "900 K": 38}, "doping_at_that_power_factor_per_cm3": {"300 K": 2e+20, "600 K": 3e+20, "900 K": 4e+20}, "seebeck_coefficient_at_that_power_factor_microvolt_per_K": {"300 K": -102, "600 K": -149, "900 K": -169}, "gap_of_these_bands_eV": 3.06}, "ground_state": {"method": "r²SCAN", "program": "dft", "energy_above_hull_meV_per_atom": 18, "magnetic_order": "none"}, "notes_on_the_results": {"notes": ["The bands have a gap of 3.06 eV, against a gap of 3.06 eV without spin–orbit coupling.", "Within 0.3 eV of their bottom, the conduction bands have minima at the zone-boundary point k = (0, 1, 0) (one valley) and at a point near k = (0.54, 0.01, 0) (2 valleys, 0.06 eV higher). Here k is in the reciprocal axes of the conventional cell. Valleys with a barrier of under 15 meV between them count as one. Where two bands cross, the interpolation can make the crossing look like a valley.", "The sums count the calculated bands' states within 1.2 eV of the band edges, with BoltzTraP2's limit on the Fermi function's argument (fd._FD_XMAX) set to 60. For the second set, our script finds the mean squared velocity at each energy in bins of 0.005 meV, on up to eight randomly shifted k-meshes.", "BoltzTraP2 interpolated the bands from 1,179 k-points that symmetry leaves distinct, and misses further points near the edges by about 1 meV. The crystal's lattice planes lie up to 10.2 Å apart, so each k-point near a band edge was put on a line of 16 across the zone, at right angles to those planes. As a check, the sums were repeated with lines of half as many, and with a Fourier series that is smoother from one line to the next, each time with other random shifts. That changes the given tables of Seebeck coefficients and conductivities by 1% or less, with a coefficient's size taken as at least 86 μV/K and at most 500.", "The remaining notes are on the crystal's structure and ground state.", "The crystal lies 18 meV per atom above another structure of this formula, one from the Materials Project in space group Fddd."]}, "run_times": {"this_property": ["r²SCAN+SOC single point with band energies, 3 runs (14 atoms, 32 k-points): from 19 s (bands at 32 k-points) to 69 s (bands at 171 k-points) on 16 vCPUs (AMD EPYC), summing to 2.4 min.", "r²SCAN+SOC single point with band energies, 4 runs (14 atoms, 32 k-points): from 91 s (bands at 220 k-points) to 3.3 min (bands at 219 k-points) on 16 vCPUs (Intel Xeon), summing to 8.7 min.", "BoltzTraP2, band interpolation and Boltzmann transport, 3 runs (14 atoms, 13 bands): from 16 s (620 irreducible k-points) to 24 s (1,179 irreducible k-points) on 4 vCPUs (AMD EPYC), summing to 57 s.", "BoltzTraP2, band interpolation and search for valleys (14 atoms, 13 bands, 307 irreducible k-points): 2 s on 4 vCPUs (AMD EPYC).", "Together these used 3.0 vCPU-hours."]}}